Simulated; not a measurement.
{"formula": "KEuPd4", "space_group": "F-43m", "property": "plasma frequency and Fermi velocity", "method": {"name": "r²SCAN", "program": "The DFT code and BoltzTraP2 26.3.1", "known_error": "In our tests on 28 metals, its plasma frequencies missed the measured ones by 13% in the median and were mostly too high, most of all in the magnets Fe and FeSn, at 1.7 and 2.6 times the measured."}, "notes": ["BoltzTraP2 interpolated the bands from 413 irreducible k-points. The sums over the Fermi surface are at 300 K, without spin–orbit coupling. The plasma frequency is Drude's, unscreened. All electrons are taken to have one mean free path λ, which isn't calculated. Correlations that make electrons heavier are left out.", "These are the figures of the magnetic order that is given, and can change much with that order.", "The remaining notes are on the crystal's structure and ground state.", "r²SCAN puts Eu's filled 4f levels too high, which narrows the gap of a compound of divalent Eu or closes it, and its volume can be 5% too small.", "r²SCAN can choose the wrong magnetic order in a metal."], "caution": "The crystal's structure or ground state is in some doubt; see the notes after the results.", "structure": {"cell": {"a": 7.779}, "sites": [["K", "4a", 0, 0, 0], ["Eu", "4c", 0.25, 0.25, 0.25], ["Pd", "16e", 0.6248, 0.6248, 0.6248]], "relaxed_in": "r²SCAN", "starting_structure": "a calculated one from the Open Quantum Materials Database"}, "values": {"plasma_frequency_eV": 3.06, "rms_fermi_velocity_1e5_m_per_s": 2.69, "resistivity_times_mean_free_path_1e-16_ohm_m2": 18.4, "spin_polarisation_of_current_percent": -18}, "ground_state": {"method": "r²SCAN", "program": "dft", "energy_above_hull_meV_per_atom": 0, "magnetic_order": "ferromagnetic", "kind_of_order_is_decided_in_this_method": false}, "notes_on_the_results": {"notes": ["The mean plasma frequency is 1.96 eV for the majority spin and 2.35 eV for the minority spin, which add in squares. In these sums the two spins have 0.77 and 0.20 states per eV and atom, with root-mean-square velocities of 1.94 and 4.50 × 10⁵ m/s. With one relaxation time, the current's spin polarisation is 18%, in favour of the minority spin.", "The remaining notes are on the crystal's structure and ground state.", "The magnetic order is undecided, since the lowest states are too close to rank with confidence."]}, "run_times": {"this_property": ["r²SCAN single point with band energies, 2 runs (6 atoms, 1,024 k-points, spin-polarised): 1.8 min (bands at 35 k-points) and 2.1 min (bands at 72 k-points) on 4 vCPUs (Intel Xeon).", "r²SCAN single point with band energies, 5 runs (6 atoms, 1,024 k-points, spin-polarised): from 41 s (bands at 165 k-points) to 76 s (bands at 320 k-points) on 16 vCPUs (Intel Xeon), summing to 4.7 min.", "BoltzTraP2, band interpolation and Boltzmann transport, 4 runs (6 atoms, 17 bands): from 12 s (35 irreducible k-points) to 18 s (413 irreducible k-points) on 4 vCPUs (Intel Xeon), summing to 58 s.", "Together these used 94 vCPU-minutes."]}}